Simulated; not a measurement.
{"series": "Li on B's site in different crystals", "what_changes": "the host, in order of its band gap", "about": "These values are gathered from the members' own records, and the series may have further members that aren't given here. A pair of members is compared in the methods that have both. The methods disagree on it if two put it in opposite orders, each by more than any stated margin, and it's otherwise too close to tell if one is within that margin. Signs are counted likewise. A percentage is null where the mean size is within the margin. Agreement between methods doesn't show that they're right.", "quantities": [{"quantity": "the donor level, at which it stops being positive, in eV below the conduction-band bottom", "methods_and_checks": ["Each member is one guest atom in a supercell at one k-point, corrected for the cell's size, and usually by a larger cell in r²SCAN, which in narrow gaps has four. With VASP its structures were searched for in PBEsol and relaxed in r²SCAN, with rVV10 where that is named. The hybrids HSE06 and DD-RSH-CAM, in our DFT code, start mainly from those and from each other's, and r²SCAN's levels are set against HSE06's band edges, so the three aren't independent. Spin–orbit coupling is left out. Where an element has several sites, members may be on different ones. A value that isn't settled is left out, and the members' own records have further doubts. On 104 measured levels r²SCAN was 14% of the gap off on average, which passed our mark. It missed on 3d metals on a site and in Ge. On 105 measured levels HSE06 was 13% of the gap off on average, which passed our mark. It missed on 3d metals on a site, on interstitials and in Ge. On 98 measured levels DD-RSH-CAM was 16% of the gap off on average, which passed our mark. It missed on 3d metals on a site, on interstitials, in Ge, on single acceptors, on interstitial hydrogen and on 3d metals. The tests of the method as it's run here weren't blind: the calculation, and our rules for which values count, were refined after results on those cases had been seen, though nothing was fitted to them. In earlier blind tests against measurement, all three passed our mark on hydrogen and missed it on single donors, and r²SCAN passed it on 3d metals and missed it on single acceptors. A level in the gap is never negative, so the tally of signs says nothing here."], "members": [{"member": "BAs (F-43m)", "note": "It is (+1/−1) in HSE06. None is counted, though there may be one, in r²SCAN.", "HSE06": 1.48, "DD-RSH-CAM": 1.4}, {"member": "BP (F-43m)", "r²SCAN": 1.54, "HSE06": 1.64, "DD-RSH-CAM": 1.58}, {"member": "Al7BN8 (Cm)", "note": "It is (+4/0) in HSE06. It is (+2/0) in DD-RSH-CAM. It isn't settled in r²SCAN.", "HSE06": 4.68, "DD-RSH-CAM": 4.94}, {"member": "BN (P6_3/mmc)", "note": "None was found in r²SCAN+rVV10. In HSE06 and DD-RSH-CAM a state came from a start with a further trapped hole, which r²SCAN+rVV10 wasn't given.", "HSE06": 5.2, "DD-RSH-CAM": 5.51}, {"member": "BN (F-43m)", "r²SCAN": 5.06, "HSE06": 5.33, "DD-RSH-CAM": 5.63}], "agreement": {"margin": 0.05, "all methods": {"on_each_member's_sign": {"agree": 5, "disagree": 0}, "on_each_pair's_order": {"agree": 10, "disagree": 0}}, "DD-RSH-CAM against HSE06": {"on_each_member's_sign": {"agree": 5, "disagree": 0}, "on_each_pair's_order": {"agree": 10, "disagree": 0}, "mean_difference": 0.146, "mean_absolute_difference_as_percent_of_the_mean_size": 5.5, "mean_absolute_difference_in_changes_between_members_as_percent_of_their_mean_size": 10.1}, "r²SCAN against HSE06": {"on_each_member's_sign": {"agree": 2, "disagree": 0}, "on_each_pair's_order": {"agree": 1, "disagree": 0}, "mean_difference": -0.185, "mean_absolute_difference_as_percent_of_the_mean_size": 5.3, "mean_absolute_difference_in_changes_between_members_as_percent_of_their_mean_size": 4.6}}}, {"quantity": "the acceptor level, at which it turns negative, in eV above the valence-band top", "methods_and_checks": ["Each member is one guest atom in a supercell at one k-point, corrected for the cell's size, and usually by a larger cell in r²SCAN, which in narrow gaps has four. With VASP its structures were searched for in PBEsol and relaxed in r²SCAN, with rVV10 where that is named. The hybrids HSE06 and DD-RSH-CAM, in our DFT code, start mainly from those and from each other's, and r²SCAN's levels are set against HSE06's band edges, so the three aren't independent. Spin–orbit coupling is left out. Where an element has several sites, members may be on different ones. A value that isn't settled is left out, and the members' own records have further doubts. On 104 measured levels r²SCAN was 14% of the gap off on average, which passed our mark. It missed on 3d metals on a site and in Ge. On 105 measured levels HSE06 was 13% of the gap off on average, which passed our mark. It missed on 3d metals on a site, on interstitials and in Ge. On 98 measured levels DD-RSH-CAM was 16% of the gap off on average, which passed our mark. It missed on 3d metals on a site, on interstitials, in Ge, on single acceptors, on interstitial hydrogen and on 3d metals. The tests of the method as it's run here weren't blind: the calculation, and our rules for which values count, were refined after results on those cases had been seen, though nothing was fitted to them. In earlier blind tests against measurement, all three passed our mark on hydrogen and missed it on single donors, and r²SCAN passed it on 3d metals and missed it on single acceptors. A level in the gap is never negative, so the tally of signs says nothing here."], "members": [{"member": "BAs (F-43m)", "note": "It is (+1/−1) in HSE06.", "r²SCAN": 0.47, "HSE06": 0.34, "DD-RSH-CAM": 0.43}, {"member": "BP (F-43m)", "r²SCAN": 0.78, "HSE06": 0.56, "DD-RSH-CAM": 0.63}, {"member": "Al7BN8 (Cm)", "note": "It isn't settled in r²SCAN.", "HSE06": 0.66, "DD-RSH-CAM": 1.32}, {"member": "BN (P6_3/mmc)", "note": "In HSE06 and DD-RSH-CAM a state came from a start with a further trapped hole, which r²SCAN+rVV10 wasn't given.", "r²SCAN+rVV10": 2.62, "HSE06": 2.49, "DD-RSH-CAM": 3.15}, {"member": "BN (F-43m)", "note": "It isn't settled in r²SCAN.", "HSE06": 1.0, "DD-RSH-CAM": 1.44}], "agreement": {"margin": 0.05, "all methods": {"on_each_member's_sign": {"agree": 5, "disagree": 0}, "on_each_pair's_order": {"agree": 10, "disagree": 0}}, "DD-RSH-CAM against HSE06": {"on_each_member's_sign": {"agree": 5, "disagree": 0}, "on_each_pair's_order": {"agree": 10, "disagree": 0}, "mean_difference": 0.384, "mean_absolute_difference_as_percent_of_the_mean_size": 38.0, "mean_absolute_difference_in_changes_between_members_as_percent_of_their_mean_size": 36.9}, "r²SCAN against HSE06": {"on_each_member's_sign": {"agree": 2, "disagree": 0}, "on_each_pair's_order": {"agree": 1, "disagree": 0}, "mean_difference": 0.175, "mean_absolute_difference_as_percent_of_the_mean_size": 38.9, "mean_absolute_difference_in_changes_between_members_as_percent_of_their_mean_size": 40.9}}}, {"quantity": "formation energy from the elements at 0 K, with the Fermi level in mid-gap, in eV", "methods_and_checks": ["The guest comes from its element at 0 K, and any atom that it replaces returns to its own, so no compound limits their chemical potentials. The Fermi level is in the middle of HSE06's gap, and each method has its own lowest charge there. The elements have r²SCAN's structures and magnetic orders in each method, but for weak moments and moves worth under 0.05 eV, and any change that r²SCAN found in a larger supercell is added in each. Unless it's noted otherwise, the r²SCAN and rev-vdW-DF2 values are VASP's, shifted by our DFT code's difference from it on single points in r²SCAN. The HSE06 value comes from the same code and supercells as its levels, with no dispersion forces. The rev-vdW-DF2 value comes from single points in VASP on r²SCAN's structures and spins, at each charge within 0.5 eV of the lowest in r²SCAN. HSE06's and rev-vdW-DF2's formation energies haven't been checked against measurements."], "members": [{"member": "BAs (F-43m)", "note": "The charge in mid-gap is −1 in r²SCAN, −2 in HSE06, −1 in rev-vdW-DF2.", "r²SCAN": 1.96, "HSE06": 2.11, "rev-vdW-DF2": 1.8}, {"member": "BP (F-43m)", "r²SCAN": 3.83, "HSE06": 3.94, "rev-vdW-DF2": 3.55}, {"member": "Al7BN8 (Cm)", "r²SCAN": 0.4, "HSE06": 0.4, "rev-vdW-DF2": 0.57}, {"member": "BN (P6_3/mmc)", "note": "In HSE06 and DD-RSH-CAM a state came from a start with a further trapped hole, which r²SCAN+rVV10 wasn't given.", "r²SCAN+rVV10": 6.35, "HSE06": 6.69, "rev-vdW-DF2": 6.08}, {"member": "BN (F-43m)", "r²SCAN": 4.42, "HSE06": 4.43, "rev-vdW-DF2": 4.39}], "agreement": {"margin": 0.1, "all methods": {"on_each_member's_sign": {"agree": 5, "disagree": 0}, "on_each_pair's_order": {"agree": 10, "disagree": 0}}, "rev-vdW-DF2 against HSE06": {"on_each_member's_sign": {"agree": 5, "disagree": 0}, "on_each_pair's_order": {"agree": 10, "disagree": 0}, "mean_difference": -0.236, "mean_absolute_difference_as_percent_of_the_mean_size": 8.7, "mean_absolute_difference_in_changes_between_members_as_percent_of_their_mean_size": 12.8}, "r²SCAN against HSE06": {"on_each_member's_sign": {"agree": 4, "disagree": 0}, "on_each_pair's_order": {"agree": 6, "disagree": 0}, "mean_difference": -0.0675, "mean_absolute_difference_as_percent_of_the_mean_size": 2.5, "mean_absolute_difference_in_changes_between_members_as_percent_of_their_mean_size": 4.0}}}]}